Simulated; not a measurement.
{"formula": "RbHgGaF6", "space_group": "P312", "property": "effective masses", "method": {"name": "r²SCAN without spin–orbit coupling or phonons, as the bare bands' conductivity masses, averaged over each edge's carriers at 300 K", "program": "The DFT code and BoltzTraP2 26.3.1", "known_error": "We have no test on bands as narrow as its holes', whose masses depend strongly on the functional, and whose real carriers often hop as small polarons, while in our tests the electrons' masses of 12 semiconductors were 8% off HSE06's."}, "notes": ["A carrier's mass is the harmonic mean over directions.", "The distance to the next band is the least at one k-point, among the states within 0.1 eV of the edge.", "Spin–orbit coupling on its heavy atoms can change the masses markedly.", "Values are capped at 50 mₑ. A heavier mass is only rough, and the interpolation's noise can make it far too light.", "Coordinates of k are in the reciprocal axes of the conventional cell.", "The remaining notes are on the crystal's structure and ground state.", "The gap of a halide in r²SCAN is typically 25 to 35% too narrow, by our tests.", "With spin–orbit coupling a gap in r²SCAN is usually too narrow, so it needn't be nearer the real one than the gap without."], "structure": {"cell": {"a": 5.711, "c": 5.807}, "sites": [["Rb", "1a", 0, 0, 0], ["Hg", "1d", "1/3", "2/3", 0.5], ["Ga", "1f", "2/3", "1/3", 0.5], ["F", "6l", 0.4016, 0.0524, 0.687]], "relaxed_in": "r²SCAN", "starting_structure": "a calculated one from the Alexandria database"}, "values": {"electron_mass_mₑ": 0.81, "electron_masses_by_direction_mₑ": {"in the ab plane": 0.71, "along c": 1.1}, "electron_density_of_states_mass_mₑ": 0.81, "effective_density_of_conduction_states_at_300_K_per_cm3": 1.8e+19, "conduction_bottom_at": "Γ", "distance_to_the_next_conduction_band_eV": 4.41, "hole_mass_mₑ": 24, "hole_masses_by_direction_mₑ": {"in the ab plane": 17, "along c": "over 50"}, "hole_density_of_states_mass_mₑ": 25, "effective_density_of_valence_states_at_300_K_per_cm3": 3.1e+21, "valence_top_at": "near k = (0, 0, 0.27)", "distance_to_the_next_valence_band_eV": 0.0}, "ground_state": {"method": "r²SCAN", "program": "dft", "energy_above_hull_meV_per_atom": 29, "magnetic_order": "none"}, "notes_on_the_results": {"notes": ["Holes, whose edge lies at a point near k = (0, 0, 0.27): 16.7 mₑ in the ab plane and 270 along c, with a harmonic mean of 24.3. Their density-of-states mass, with all bands and valleys, is 25.0 mₑ. At the edge's own wavevector, the next band lies 0.02 eV lower. Among the states within 0.1 eV of the edge, that vertical distance falls to zero."]}, "run_times": {"this_property": ["r²SCAN single point with band energies, 4 runs (9 atoms, 4×4×4 k-mesh): from 9 s (bands at 1 k-point) to 26 s (bands at 88 k-points) on 4 vCPUs (Intel Xeon), summing to 81 s.", "r²SCAN single point with band energies, 2 runs (9 atoms, 4×4×4 k-mesh, bands at 320 k-points): 24 to 25 s each on 16 vCPUs (Intel Xeon).", "BoltzTraP2, band interpolation and Boltzmann transport (9 atoms, 3 bands, 173 irreducible k-points): 3 s on 4 vCPUs (Intel Xeon).", "Together these used 19 vCPU-minutes."]}}